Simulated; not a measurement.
{"formula": "CuScTiS4", "space_group": "Imma", "property": "relaxed structure and formation energy", "method": {"name": "r²SCAN", "program": "dft", "known_error": "On compounds other than oxides and halides in our tests, it missed measured formation enthalpies by 0.06 eV per atom and volumes by 1.6% on average. Its competing phases and elements may have used any of our builds. Put on one zero, their energies agreed within 0.13 meV per atom in nine of ten, but about one magnetic run in fifty ended in another state."}, "notes": ["A learned potential took the relaxation's first steps, and DFT finished it. No distortion of lower symmetry was looked for, except any that an order of spins or orbitals brings, so the crystal may be unstable against one.", "The hull is built from a list of measured and predicted phases of these elements, in the same method. Most of those were relaxed by a learned potential and then loosely by DFT, which in a few left the potential's cell as it was.", "In our tests the cohesive energies of 22 transition metals missed by 0.4 eV per atom on average, and a compound carries its elements' errors in proportion.", "A label such as S1 counts that element's sites, in the structure's order.", "Our list of phases has no other structure of this formula, so none was compared.", "r²SCAN puts Cu's and Ag's filled d levels too high, so such a compound's gap is typically 0.6 to 1.1 eV too narrow, and can close."], "caution": "Some of these results are doubtful; see the notes after them.", "structure": {"cell": {"a": 7.133, "b": 7.26, "c": 10.209}, "sites": [["Cu", "4e", 0, 0.25, 0.6242], ["Sc", "4a", 0, 0, 0], ["Ti", "4c", 0.25, 0.25, 0.25], ["S", "8h", 0, 0.015, 0.2517], ["S", "8i", 0.2489, 0.25, 0.0122]], "relaxed_in": "r²SCAN", "before_relaxation": {"source": "a calculated one from the Alexandria database", "space_group": "Imma", "cell": {"a": 7.146, "b": 7.301, "c": 10.25}, "sites": [["Cu", "4e", 0, 0.25, 0.6252], ["Sc", "4a", 0, 0, 0], ["Ti", "4c", 0.25, 0.25, 0.25], ["S", "8h", 0, 0.0155, 0.2516], ["S", "8i", 0.2488, 0.25, 0.0123]]}}, "values": {"formation_energy_eV_per_atom": -1.525, "energy_above_hull_meV_per_atom": 0, "cohesive_energy_eV_per_atom": 5.01, "band_gap_eV": 0.0, "states_at_fermi_level_per_eV_per_atom": 0.03, "unenhanced_sommerfeld_coefficient_mJ_per_K2_per_mol_of_atoms": 0.07, "density_g_per_cm3": 3.58, "volume_Å3_per_atom": 18.88, "magnetic_order": "none", "dimensions_of_bonding": 3, "is_polar": false, "nearest_neighbours_Å": {"Cu–S": 2.27, "Ti–S": 2.43, "Sc–S": 2.54}, "neighbours": {"Cu": "4 S (2 at 2.27 and 2 at 2.30 Å) [CuS₄ tetrahedron, angles 104 to 113°]", "Sc": "6 S (4 at 2.54 and 2 at 2.57 Å) [ScS₆ octahedron, angles 85 to 95°]", "Ti": "6 S (2 at 2.43 and 4 at 2.47 Å) [TiS₆ octahedron]", "S1": "1 Cu at 2.30 Å, 2 Ti at 2.47 Å and 1 Sc at 2.57 Å", "S2": "1 Cu at 2.27 Å, 1 Ti at 2.43 Å and 2 Sc at 2.54 Å"}, "shortest_distances_of_other_pairs_Å": {"Ti–Ti": 3.57, "Sc–Ti": 3.6, "Sc–Sc": 3.63}, "lowest_mixture_of_other_formulas": [{"formula": "CuTi2S4", "space_group": "Fd-3m", "share_of_atoms": 0.474, "formation_energy_eV_per_atom": -1.359, "structure_is_from": "the Materials Project"}, {"formula": "Sc2S3", "space_group": "Fddd", "share_of_atoms": 0.301, "formation_energy_eV_per_atom": -2.197, "structure_is_from": "the Materials Project"}, {"formula": "Cu2ScS4", "space_group": "P-3m1", "share_of_atoms": 0.158, "formation_energy_eV_per_atom": -0.983, "structure_is_from": "our own calculations"}, {"formula": "Cu4TiS4", "space_group": "I-42m", "share_of_atoms": 0.068, "formation_energy_eV_per_atom": -0.729, "structure_is_from": "the Materials Project"}], "energy_above_that_mixture_meV_per_atom": -16}, "notes_on_the_results": {"notes": ["The states at the Fermi level are averaged over about 0.1 eV. Its bands overlap so little that this average may be what gives it most of them, so they and the Sommerfeld coefficient are only rough.", "Through its 4 S, Cu shares corners with 6 Sc and 6 Ti. Through its 6 S, Sc shares edges with 2 Sc and 4 Ti, and corners with 6 Cu. Through its 6 S, Ti shares edges with 4 Sc and 2 Ti, and corners with 6 Cu.", "The formation energy is relative to fcc Cu, hcp Sc (ferromagnetic in r²SCAN, unlike the real metal; the moments lower that metal by about 40 meV per Sc atom), ω-Ti (lower in r²SCAN than its usual form) and orthorhombic S₈.", "The relaxed crystal is itself among the listed phases, one from Alexandria.", "No lower state came from starting with parallel spins.", "It has no gap, as the valence and conduction bands overlap, by at least 0.09 eV."]}, "run_times": {"relaxation_and_ground_state": ["The learned potential PET-MAD, first guess at the structure, which DFT may not use (14 atoms): 10 s on 4 vCPUs (AMD EPYC).", "r²SCAN single point, 4 runs (14 atoms): from 12 s (5×5×5 k-mesh, light settings) to 20 s (5×5×5 k-mesh, spin-polarised, light settings) on 4 vCPUs (AMD EPYC), summing to 68 s.", "r²SCAN single point (14 atoms, 7×7×7 k-mesh): 7 s on 16 vCPUs (AMD EPYC).", "r²SCAN relaxation (14 atoms, 144 k-points, 5 steps): 10 s on 16 vCPUs (AMD EPYC).", "r²SCAN single point with band energies, 3 runs (14 atoms, 192 k-points): from 10 s (bands at 22 k-points) to 22 s (bands at 465 k-points) on 16 vCPUs (AMD EPYC), summing to 49 s.", "r²SCAN single point with band energies (14 atoms, 192 k-points, bands at 14 k-points): 21 s on 4 vCPUs (AMD EPYC).", "Together these used 24 vCPU-minutes."]}}